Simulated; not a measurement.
{"series": "on hydroxylated monoclinic HfO₂(-111), with 2.3 terminal OH and 2.3 bridging OH per nm²: first a precursor of Hf binds at O–H and loses NMe₂ as HNMe₂; then the grafted group loses NMe₂ as HNMe₂ to another O–H; and in this step H₂O replaces the grafted group's NMe₂ with OH, releasing HNMe₂", "what_changes": "the rest of the precursor", "about": "These values are gathered from the members' own records, and the series may have further members that aren't given here. A pair of members is compared in the methods that have both. The methods disagree on it if two put it in opposite orders, each by more than any stated margin, and it's otherwise too close to tell if one is within that margin. Signs are counted likewise. A percentage is null where the mean size is within the margin. Agreement between methods doesn't show that they're right.", "quantities": [{"quantity": "the barrier from the lowest earlier minimum on the surface to the saddle, in eV", "methods_and_checks": ["Plane-wave PAW DFT on slabs in the DFT code, with no zero-point terms. A learned potential proposed the structures, r²SCAN+rVV10 converged them, and any other method is a single point on those. This sort of step missed our check against measurements. Against 4 measured apparent activation energies, of silanes with silica's OH and of water with Al–CH₃, with zero-point terms added, r²SCAN+rVV10 was off by 0.27 eV on average (31% of their mean size), and too low in 2. On the same structures the error was 0.26 eV (30%) in HSE06-D3(BJ), 0.28 eV (33%) in rev-vdW-DF2, 0.48 eV (56%) in RPBE. Of 5 differences over 0.3 eV between those cases, r²SCAN+rVV10 had the right sign in 3, and was off by 0.45 eV (55%) on average. One reference was measured in supercritical CO₂, and one is our slope through two measured rates. No barrier of a metal precursor, or on a nitride, was checked. As a rough test of energies, one molecule's ligand exchanges in r²SCAN+rVV10 released this share of a whole cycle's measured heat, which includes the film's condensation: 72% for Al₂O₃. RPBE has no dispersion term, so can put a state that dispersion binds, as it does a large adsorbed molecule, far too high. The methods' agreement is therefore also counted without it."], "members": [{"member": "Hf(NMe₂)₄", "note": "Its own record lists a doubt. It counts from the gas bound at another site.", "r²SCAN+rVV10": 0.83, "HSE06-D3(BJ)": 0.85, "rev-vdW-DF2": 0.73, "RPBE": 0.54, "ωB97M-V": 0.94}, {"member": "HfCp(NMe₂)₃", "note": "Its own record lists a doubt. It counts from the gas bound at another site.", "r²SCAN+rVV10": 0.87, "HSE06-D3(BJ)": 0.93, "rev-vdW-DF2": 0.86, "RPBE": 0.58, "ωB97M-V": 0.91}], "agreement": {"margin": 0.03, "all methods but RPBE": {"on_each_member's_sign": {"agree": 2, "disagree": 0}, "on_each_pair's_order": {"agree": 0, "disagree": 0, "too_close_to_tell": 1}}, "all methods": {"on_each_member's_sign": {"agree": 2, "disagree": 0}, "on_each_pair's_order": {"agree": 0, "disagree": 0, "too_close_to_tell": 1}}, "HSE06-D3(BJ) against r²SCAN+rVV10": {"on_each_member's_sign": {"agree": 2, "disagree": 0}, "on_each_pair's_order": {"agree": 1, "disagree": 0}, "mean_difference": 0.04, "mean_absolute_difference_as_percent_of_the_mean_size": 4.7, "mean_absolute_difference_in_changes_between_members_as_percent_of_their_mean_size": 100.0}, "rev-vdW-DF2 against r²SCAN+rVV10": {"on_each_member's_sign": {"agree": 2, "disagree": 0}, "on_each_pair's_order": {"agree": 1, "disagree": 0}, "mean_difference": -0.055, "mean_absolute_difference_as_percent_of_the_mean_size": 6.5, "mean_absolute_difference_in_changes_between_members_as_percent_of_their_mean_size": 225.0}, "ωB97M-V against r²SCAN+rVV10": {"on_each_member's_sign": {"agree": 2, "disagree": 0}, "on_each_pair's_order": {"agree": 0, "disagree": 0, "too_close_to_tell": 1}, "mean_difference": 0.075, "mean_absolute_difference_as_percent_of_the_mean_size": 8.8, "mean_absolute_difference_in_changes_between_members_as_percent_of_their_mean_size": 175.0}, "RPBE against r²SCAN+rVV10": {"on_each_member's_sign": {"agree": 2, "disagree": 0}, "on_each_pair's_order": {"agree": 1, "disagree": 0}, "mean_difference": -0.29, "mean_absolute_difference_as_percent_of_the_mean_size": 34.1, "mean_absolute_difference_in_changes_between_members_as_percent_of_their_mean_size": 0.0}}}, {"quantity": "the largest rise on the whole way from the reactants to the products, any desorption included, in eV", "methods_and_checks": ["Plane-wave PAW DFT on slabs in the DFT code, with no zero-point terms. A learned potential proposed the structures, r²SCAN+rVV10 converged them, and any other method is a single point on those. This sort of step missed our check against measurements. Against 4 measured apparent activation energies, of silanes with silica's OH and of water with Al–CH₃, with zero-point terms added, r²SCAN+rVV10 was off by 0.27 eV on average (31% of their mean size), and too low in 2. On the same structures the error was 0.26 eV (30%) in HSE06-D3(BJ), 0.28 eV (33%) in rev-vdW-DF2, 0.48 eV (56%) in RPBE. Of 5 differences over 0.3 eV between those cases, r²SCAN+rVV10 had the right sign in 3, and was off by 0.45 eV (55%) on average. One reference was measured in supercritical CO₂, and one is our slope through two measured rates. No barrier of a metal precursor, or on a nitride, was checked. As a rough test of energies, one molecule's ligand exchanges in r²SCAN+rVV10 released this share of a whole cycle's measured heat, which includes the film's condensation: 72% for Al₂O₃. RPBE has no dispersion term, so can put a state that dispersion binds, as it does a large adsorbed molecule, far too high. The methods' agreement is therefore also counted without it."], "members": [{"member": "Hf(NMe₂)₄", "note": "Its own record lists a doubt.", "r²SCAN+rVV10": 1.25, "HSE06-D3(BJ)": 1.22, "rev-vdW-DF2": 1.1, "RPBE": 0.54, "ωB97M-V": 1.3}, {"member": "HfCp(NMe₂)₃", "note": "Its own record lists a doubt.", "r²SCAN+rVV10": 1.29, "HSE06-D3(BJ)": 1.27, "rev-vdW-DF2": 1.07, "RPBE": 0.58, "ωB97M-V": 1.35}], "agreement": {"margin": 0.03, "all methods but RPBE": {"on_each_member's_sign": {"agree": 2, "disagree": 0}, "on_each_pair's_order": {"agree": 0, "disagree": 0, "too_close_to_tell": 1}}, "all methods": {"on_each_member's_sign": {"agree": 2, "disagree": 0}, "on_each_pair's_order": {"agree": 0, "disagree": 0, "too_close_to_tell": 1}}, "HSE06-D3(BJ) against r²SCAN+rVV10": {"on_each_member's_sign": {"agree": 2, "disagree": 0}, "on_each_pair's_order": {"agree": 1, "disagree": 0}, "mean_difference": -0.025, "mean_absolute_difference_as_percent_of_the_mean_size": 2.0, "mean_absolute_difference_in_changes_between_members_as_percent_of_their_mean_size": 25.0}, "rev-vdW-DF2 against r²SCAN+rVV10": {"on_each_member's_sign": {"agree": 2, "disagree": 0}, "on_each_pair's_order": {"agree": 0, "disagree": 0, "too_close_to_tell": 1}, "mean_difference": -0.185, "mean_absolute_difference_as_percent_of_the_mean_size": 14.6, "mean_absolute_difference_in_changes_between_members_as_percent_of_their_mean_size": 175.0}, "ωB97M-V against r²SCAN+rVV10": {"on_each_member's_sign": {"agree": 2, "disagree": 0}, "on_each_pair's_order": {"agree": 1, "disagree": 0}, "mean_difference": 0.055, "mean_absolute_difference_as_percent_of_the_mean_size": 4.3, "mean_absolute_difference_in_changes_between_members_as_percent_of_their_mean_size": 25.0}, "RPBE against r²SCAN+rVV10": {"on_each_member's_sign": {"agree": 2, "disagree": 0}, "on_each_pair's_order": {"agree": 1, "disagree": 0}, "mean_difference": -0.71, "mean_absolute_difference_as_percent_of_the_mean_size": 55.9, "mean_absolute_difference_in_changes_between_members_as_percent_of_their_mean_size": 0.0}}}, {"quantity": "the saddle's energy from the gas, in eV", "methods_and_checks": ["Plane-wave PAW DFT on slabs in the DFT code, with no zero-point terms. A learned potential proposed the structures, r²SCAN+rVV10 converged them, and any other method is a single point on those. This sort of step missed our check against measurements. Against 4 measured apparent activation energies, of silanes with silica's OH and of water with Al–CH₃, with zero-point terms added, r²SCAN+rVV10 was off by 0.27 eV on average (31% of their mean size), and too low in 2. On the same structures the error was 0.26 eV (30%) in HSE06-D3(BJ), 0.28 eV (33%) in rev-vdW-DF2, 0.48 eV (56%) in RPBE. Of 5 differences over 0.3 eV between those cases, r²SCAN+rVV10 had the right sign in 3, and was off by 0.45 eV (55%) on average. One reference was measured in supercritical CO₂, and one is our slope through two measured rates. No barrier of a metal precursor, or on a nitride, was checked. As a rough test of energies, one molecule's ligand exchanges in r²SCAN+rVV10 released this share of a whole cycle's measured heat, which includes the film's condensation: 72% for Al₂O₃. RPBE has no dispersion term, so can put a state that dispersion binds, as it does a large adsorbed molecule, far too high. The methods' agreement is therefore also counted without it."], "members": [{"member": "Hf(NMe₂)₄", "note": "Its own record lists a doubt.", "r²SCAN+rVV10": -0.73, "HSE06-D3(BJ)": -0.58, "rev-vdW-DF2": -0.58, "RPBE": -0.07, "ωB97M-V": -0.6}, {"member": "HfCp(NMe₂)₃", "note": "Its own record lists a doubt.", "r²SCAN+rVV10": -0.42, "HSE06-D3(BJ)": -0.28, "rev-vdW-DF2": -0.27, "RPBE": 0.02, "ωB97M-V": -0.38}], "agreement": {"margin": 0.03, "all methods but RPBE": {"on_each_member's_sign": {"agree": 2, "disagree": 0}, "on_each_pair's_order": {"agree": 1, "disagree": 0}}, "all methods": {"on_each_member's_sign": {"agree": 1, "disagree": 0, "too_close_to_tell": 1}, "on_each_pair's_order": {"agree": 1, "disagree": 0}}, "HSE06-D3(BJ) against r²SCAN+rVV10": {"on_each_member's_sign": {"agree": 2, "disagree": 0}, "on_each_pair's_order": {"agree": 1, "disagree": 0}, "mean_difference": 0.145, "mean_absolute_difference_as_percent_of_the_mean_size": 25.2, "mean_absolute_difference_in_changes_between_members_as_percent_of_their_mean_size": 3.2}, "rev-vdW-DF2 against r²SCAN+rVV10": {"on_each_member's_sign": {"agree": 2, "disagree": 0}, "on_each_pair's_order": {"agree": 1, "disagree": 0}, "mean_difference": 0.15, "mean_absolute_difference_as_percent_of_the_mean_size": 26.1, "mean_absolute_difference_in_changes_between_members_as_percent_of_their_mean_size": 0.0}, "ωB97M-V against r²SCAN+rVV10": {"on_each_member's_sign": {"agree": 2, "disagree": 0}, "on_each_pair's_order": {"agree": 1, "disagree": 0}, "mean_difference": 0.085, "mean_absolute_difference_as_percent_of_the_mean_size": 14.8, "mean_absolute_difference_in_changes_between_members_as_percent_of_their_mean_size": 29.0}, "RPBE against r²SCAN+rVV10": {"on_each_member's_sign": {"agree": 1, "disagree": 0, "too_close_to_tell": 1}, "on_each_pair's_order": {"agree": 1, "disagree": 0}, "mean_difference": 0.55, "mean_absolute_difference_as_percent_of_the_mean_size": 95.7, "mean_absolute_difference_in_changes_between_members_as_percent_of_their_mean_size": 71.0}}}, {"quantity": "the adsorption energy, in eV", "methods_and_checks": ["Plane-wave PAW DFT on slabs in the DFT code, with no zero-point terms. A learned potential proposed the structures, r²SCAN+rVV10 converged them, and any other method is a single point on those. This sort of step missed our check against measurements. Against 4 measured apparent activation energies, of silanes with silica's OH and of water with Al–CH₃, with zero-point terms added, r²SCAN+rVV10 was off by 0.27 eV on average (31% of their mean size), and too low in 2. On the same structures the error was 0.26 eV (30%) in HSE06-D3(BJ), 0.28 eV (33%) in rev-vdW-DF2, 0.48 eV (56%) in RPBE. Of 5 differences over 0.3 eV between those cases, r²SCAN+rVV10 had the right sign in 3, and was off by 0.45 eV (55%) on average. One reference was measured in supercritical CO₂, and one is our slope through two measured rates. No barrier of a metal precursor, or on a nitride, was checked. As a rough test of energies, one molecule's ligand exchanges in r²SCAN+rVV10 released this share of a whole cycle's measured heat, which includes the film's condensation: 72% for Al₂O₃. RPBE has no dispersion term, so can put a state that dispersion binds, as it does a large adsorbed molecule, far too high. The methods' agreement is therefore also counted without it."], "members": [{"member": "Hf(NMe₂)₄", "note": "Its own record lists a doubt.", "r²SCAN+rVV10": -1.55, "HSE06-D3(BJ)": -1.43, "rev-vdW-DF2": -1.31, "RPBE": -0.61, "ωB97M-V": -1.53}, {"member": "HfCp(NMe₂)₃", "note": "Its own record lists a doubt.", "r²SCAN+rVV10": -1.3, "HSE06-D3(BJ)": -1.21, "rev-vdW-DF2": -1.13, "RPBE": -0.57, "ωB97M-V": -1.28}], "agreement": {"margin": 0.03, "all methods but RPBE": {"on_each_member's_sign": {"agree": 2, "disagree": 0}, "on_each_pair's_order": {"agree": 1, "disagree": 0}}, "all methods": {"on_each_member's_sign": {"agree": 2, "disagree": 0}, "on_each_pair's_order": {"agree": 1, "disagree": 0}}, "HSE06-D3(BJ) against r²SCAN+rVV10": {"on_each_member's_sign": {"agree": 2, "disagree": 0}, "on_each_pair's_order": {"agree": 1, "disagree": 0}, "mean_difference": 0.105, "mean_absolute_difference_as_percent_of_the_mean_size": 7.4, "mean_absolute_difference_in_changes_between_members_as_percent_of_their_mean_size": 12.0}, "rev-vdW-DF2 against r²SCAN+rVV10": {"on_each_member's_sign": {"agree": 2, "disagree": 0}, "on_each_pair's_order": {"agree": 1, "disagree": 0}, "mean_difference": 0.205, "mean_absolute_difference_as_percent_of_the_mean_size": 14.4, "mean_absolute_difference_in_changes_between_members_as_percent_of_their_mean_size": 28.0}, "ωB97M-V against r²SCAN+rVV10": {"on_each_member's_sign": {"agree": 2, "disagree": 0}, "on_each_pair's_order": {"agree": 1, "disagree": 0}, "mean_difference": 0.02, "mean_absolute_difference_as_percent_of_the_mean_size": 1.4, "mean_absolute_difference_in_changes_between_members_as_percent_of_their_mean_size": 0.0}, "RPBE against r²SCAN+rVV10": {"on_each_member's_sign": {"agree": 2, "disagree": 0}, "on_each_pair's_order": {"agree": 1, "disagree": 0}, "mean_difference": 0.835, "mean_absolute_difference_as_percent_of_the_mean_size": 58.6, "mean_absolute_difference_in_changes_between_members_as_percent_of_their_mean_size": 84.0}}}, {"quantity": "the reaction energy, in eV", "methods_and_checks": ["Plane-wave PAW DFT on slabs in the DFT code, with no zero-point terms. A learned potential proposed the structures, r²SCAN+rVV10 converged them, and any other method is a single point on those. This sort of step missed our check against measurements. Against 4 measured apparent activation energies, of silanes with silica's OH and of water with Al–CH₃, with zero-point terms added, r²SCAN+rVV10 was off by 0.27 eV on average (31% of their mean size), and too low in 2. On the same structures the error was 0.26 eV (30%) in HSE06-D3(BJ), 0.28 eV (33%) in rev-vdW-DF2, 0.48 eV (56%) in RPBE. Of 5 differences over 0.3 eV between those cases, r²SCAN+rVV10 had the right sign in 3, and was off by 0.45 eV (55%) on average. One reference was measured in supercritical CO₂, and one is our slope through two measured rates. No barrier of a metal precursor, or on a nitride, was checked. As a rough test of energies, one molecule's ligand exchanges in r²SCAN+rVV10 released this share of a whole cycle's measured heat, which includes the film's condensation: 72% for Al₂O₃. RPBE has no dispersion term, so can put a state that dispersion binds, as it does a large adsorbed molecule, far too high. The methods' agreement is therefore also counted without it."], "members": [{"member": "Hf(NMe₂)₄", "note": "Its own record lists a doubt.", "r²SCAN+rVV10": -0.48, "HSE06-D3(BJ)": -0.38, "rev-vdW-DF2": -0.46, "RPBE": -0.75, "ωB97M-V": -0.48}, {"member": "HfCp(NMe₂)₃", "note": "Its own record lists a doubt. In RPBE another of its products lies lower.", "r²SCAN+rVV10": -0.72, "HSE06-D3(BJ)": -0.63, "rev-vdW-DF2": -0.7, "RPBE": -1.38, "ωB97M-V": -0.64}], "agreement": {"margin": 0.03, "all methods but RPBE": {"on_each_member's_sign": {"agree": 2, "disagree": 0}, "on_each_pair's_order": {"agree": 1, "disagree": 0}}, "all methods": {"on_each_member's_sign": {"agree": 2, "disagree": 0}, "on_each_pair's_order": {"agree": 1, "disagree": 0}}, "HSE06-D3(BJ) against r²SCAN+rVV10": {"on_each_member's_sign": {"agree": 2, "disagree": 0}, "on_each_pair's_order": {"agree": 1, "disagree": 0}, "mean_difference": 0.095, "mean_absolute_difference_as_percent_of_the_mean_size": 15.8, "mean_absolute_difference_in_changes_between_members_as_percent_of_their_mean_size": 4.2}, "rev-vdW-DF2 against r²SCAN+rVV10": {"on_each_member's_sign": {"agree": 2, "disagree": 0}, "on_each_pair's_order": {"agree": 1, "disagree": 0}, "mean_difference": 0.02, "mean_absolute_difference_as_percent_of_the_mean_size": 3.3, "mean_absolute_difference_in_changes_between_members_as_percent_of_their_mean_size": 0.0}, "ωB97M-V against r²SCAN+rVV10": {"on_each_member's_sign": {"agree": 2, "disagree": 0}, "on_each_pair's_order": {"agree": 1, "disagree": 0}, "mean_difference": 0.04, "mean_absolute_difference_as_percent_of_the_mean_size": 6.7, "mean_absolute_difference_in_changes_between_members_as_percent_of_their_mean_size": 33.3}, "RPBE against r²SCAN+rVV10": {"on_each_member's_sign": {"agree": 2, "disagree": 0}, "on_each_pair's_order": {"agree": 1, "disagree": 0}, "mean_difference": -0.465, "mean_absolute_difference_as_percent_of_the_mean_size": 77.5, "mean_absolute_difference_in_changes_between_members_as_percent_of_their_mean_size": 162.5}}}]}